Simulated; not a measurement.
{"formula": "C6H5ClN2O", "space_group": "P2_1/c", "property": "Bader charges", "method": {"name": "r²SCAN+rVV10, with Bader's analysis of the density", "program": "our DFT code", "known_error": "In our tests on over 100 crystals, our DFT code's and VASP's mean charges of an element differed by 0.01 e in the median, and by about 0.3 e at most, in perchlorates, where our DFT code's match a calculation with all the electrons."}, "notes": ["Sites are numbered by element in the order of the structure's list, and are given only where an element's atoms differ by 0.05 e or more.", "A Bader charge is not an oxidation state: in a salt it's usually smaller, and in an alloy it also counts how the atoms share the space.", "Our own script averages the atoms' charges, and gives any maximum of the density on a bond between two like atoms of a non-metal or metalloid to those atoms.", "The remaining notes are on the crystal's structure and ground state.", "In a crystal of molecules, the gap in r²SCAN+rVV10 was typically 35 to 45% narrower than by G₀W₀ in our tests."], "values": {"mean_charges_e": {"C": 0.47, "H": 0.26, "O": -1.24, "N": -1.33, "Cl": -0.22}, "charges_of_unlike_sites_e": {"C1": -0.02, "C2": 0.01, "C3": 0.55, "C4": 0.0, "C5": 1.59, "C6": 0.71, "H1": 0.08, "H2": 0.1, "H3": 0.11, "H4": 0.5, "H5": 0.5}, "mean_basin_volumes_Å3": {"C": 8.8, "H": 5.2, "O": 18.4, "N": 15.4, "Cl": 28.7}}, "structure": {"cell": {"a": 6.954, "b": 13.51, "c": 9.59, "beta": 135.68}, "sites": [["C", "4e", 0.0165, 0.1239, 0.1947], ["C", "4e", 0.0403, 0.5237, 0.3221], ["C", "4e", 0.149, 0.5431, 0.7232], ["C", "4e", 0.2572, 0.1546, 0.2535], ["C", "4e", 0.3218, 0.2371, 0.7778], ["C", "4e", 0.4336, 0.0803, 0.2976], ["H", "4e", 0.1129, 0.6223, 0.7117], ["H", "4e", 0.1262, 0.6786, 0.3392], ["H", "4e", 0.2255, 0.497, 0.3683], ["H", "4e", 0.3473, 0.2445, 0.5773], ["H", "4e", 0.4164, 0.128, 0.6858], ["O", "4e", 0.3344, 0.1875, 0.893], ["N", "4e", 0.3569, 0.2003, 0.6685], ["N", "4e", 0.3838, 0.5152, 0.7838], ["Cl", "4e", 0.2509, 0.611, 0.1122]], "relaxed_in": "r²SCAN+rVV10", "starting_structure": "a measured one from the Crystallography Open Database"}, "ground_state": {"method": "r²SCAN+rVV10", "program": "our DFT code", "energy_above_hull_meV_per_atom": 268, "magnetic_order": "none"}, "notes_on_the_results": {"notes": ["The remaining notes are on the crystal's structure and ground state.", "Its volume ends 7% smaller than in the measured structure from which it began. The calculation leaves out thermal and zero-point expansion."]}, "run_times": {"this_property": ["Our DFT code, r²SCAN+rVV10 single point with Bader charges (60 atoms, 64 k-points): 25 s on 16 vCPUs (AMD EPYC)."]}}